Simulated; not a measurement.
{"formula": "SrLaO2(O2)", "space_group": "Cm", "property": "phonon spectrum", "method": {"name": "harmonic phonons by finite displacements in r²SCAN", "program": "The DFT code for the forces and phonopy 4.13 for the dynamical matrices, with our own scripts for the force constants, their interpolation and the sums", "known_error": "In our tests of r²SCAN on magnetic insulators, mostly with a U, the highest optical frequency at Γ, without any longitudinal shift, was typically 1% from the measured one and at worst 35% (17 crystals), and the entropy, which lacks the spins' part, up to 22% too low (4). Those tests had phonopy's usual interpolation, and not this one, which hasn't been tested against measurement. It's least sure for the softest sound waves, which it can make too stiff or too soft, and so for the displacements, above all in layers, chains or molecules."}, "notes": ["The force constants are from frozen waves at 6 distinct wavevectors, on a superlattice that is at least 8 Å across. One further wave was calculated apart, and the interpolation doesn't use it.", "On a superlattice under 10 Å across the displacements may be off by 5% or more, since it has few of the long waves on which they rest.", "The sums over the modes are given whether or not the crystal survives to each temperature, and leave out anharmonicity, thermal expansion and the spins' part.", "An instability between the calculated wavevectors could be missed, as could a weak one to a uniform strain.", "The Debye temperature is that of a Debye spectrum with the same mean frequency, and can lie far from the usual one, which rests on the sound waves.", "Wavevectors q are in the reciprocal axes of the conventional cell.", "The remaining notes are on the crystal's structure and ground state.", "Where the moments lie on non-metals, the gap in r²SCAN can be far narrower than a hybrid functional's.", "r²SCAN can choose the wrong magnetic order, or give one to a crystal that really has none."], "caution": "Some of these results are doubtful; see the notes after them.", "values": {"has_imaginary_modes": false, "highest_frequency_cm-1": 1158, "optical_frequencies_at_gamma_cm-1": [104, 105, 130, 135, 171, 189, 202, 229, 320, 326, 337, 352, 362, 453, 1158], "frequencies_at_zone_boundary_cm-1": {"q = (0, 0, 1/2)": [35, 43, 75, 92, 95, 131, 136, 153, 189, 228, 246, 320, 329, 334, 351, 364, 498, 1147], "q = (1, 0, 0)": [61, 98, 100, 128, 134, 134, 162, 178, 193, 211, 237, 262, 298, 346, 358, 400, 499, 1118], "q = (1/2, 1/2, 0)": [74, 102, 120, 124, 130, 145, 168, 188, 196, 205, 233, 262, 293, 344, 348, 418, 513, 1126], "q = (1/2, 1/2, 1/2)": [75, 88, 122, 124, 128, 142, 169, 189, 199, 203, 233, 264, 294, 342, 349, 419, 516, 1128], "q = (1, 0, 1/2)": [80, 89, 99, 124, 131, 138, 163, 181, 195, 205, 231, 265, 300, 346, 357, 402, 502, 1120]}, "dispersion_cm-1": {"(ζ, 0, 0)": {"ζ = 0": [0, 0, 0, 104, 105, 130, 135, 171, 189, 202, 229, 320, 326, 337, 352, 362, 453, 1158], "ζ = 1/4*": [30, 34, 65, 108, 123, 132, 135, 168, 184, 206, 230, 305, 333, 344, 358, 362, 455, 1151], "ζ = 1/2*": [53, 64, 112, 113, 133, 134, 159, 165, 173, 211, 233, 286, 321, 358, 362, 372, 467, 1137], "ζ = 3/4*": [62, 88, 107, 127, 133, 136, 165, 171, 185, 212, 236, 269, 305, 352, 360, 392, 488, 1123], "ζ = 1": [61, 98, 100, 128, 134, 134, 162, 178, 193, 211, 237, 262, 298, 346, 358, 400, 499, 1118]}, "(0, ζ, 0)": {"ζ = 0": [0, 0, 0, 104, 105, 130, 135, 171, 189, 202, 229, 320, 326, 337, 352, 362, 453, 1158], "ζ = 1/4*": [44, 53, 94, 120, 123, 139, 153, 170, 189, 205, 231, 293, 323, 341, 367, 381, 466, 1145], "ζ = 1/2*": [90, 96, 120, 133, 135, 157, 170, 179, 182, 200, 235, 259, 314, 338, 382, 408, 487, 1127], "ζ = 3/4*": [99, 104, 119, 127, 144, 152, 167, 171, 181, 204, 237, 251, 308, 351, 386, 408, 476, 1119], "ζ = 1": [61, 98, 100, 128, 134, 134, 162, 178, 193, 211, 237, 262, 298, 346, 358, 400, 499, 1118]}, "(0, 0, ζ)": {"ζ = 0": [0, 0, 0, 104, 105, 130, 135, 171, 189, 202, 229, 320, 326, 337, 352, 362, 453, 1158], "ζ = 1/8*": [12, 15, 26, 103, 103, 131, 135, 168, 189, 210, 229, 319, 327, 336, 351, 362, 460, 1156], "ζ = 1/4*": [23, 29, 50, 100, 100, 131, 135, 162, 189, 224, 231, 319, 328, 335, 351, 363, 477, 1152], "ζ = 3/8*": [31, 39, 68, 95, 97, 131, 136, 156, 189, 228, 241, 320, 329, 334, 351, 364, 492, 1148], "ζ = 1/2": [35, 43, 75, 92, 95, 131, 136, 153, 189, 228, 246, 320, 329, 334, 351, 364, 498, 1147]}}, "density_of_states": {"bin_width_cm-1": 100, "percent_of_modes": [11, 39, 17, 20, 7, 1, 0, 0, 0, 0, 0, 6]}, "mean_frequency_cm-1": 274, "mean_frequency_by_element_cm-1": {"Sr": 141, "La": 137, "O": 341}, "debye_temperature_of_the_mean_frequency_K": 525, "widest_gap_cm-1": 602, "branch_groups": [{"branches": 16, "range_cm-1": [0, 419], "kinetic_energy_percent": {"O": 63, "Sr": 19, "La": 19}}, {"branches": 1, "range_cm-1": [453, 516], "kinetic_energy_percent": {"O": 97}}, {"branches": 1, "range_cm-1": [1118, 1158], "kinetic_energy_percent": {"O": 100}}], "zero_point_energy_meV_per_atom": 50.9, "vibrational_free_energy_meV_per_atom": {"50 K": 51, "100 K": 48, "200 K": 34, "298 K": 11, "600 K": -100, "1000 K": -304}, "vibrational_entropy_J_per_K_mol_atoms": {"50 K": 2.2, "100 K": 8.0, "200 K": 18.8, "298 K": 26.8, "600 K": 42.5, "1000 K": 54.8}, "isochoric_heat_capacity_J_per_K_mol_atoms": {"50 K": 5.0, "100 K": 12.0, "200 K": 18.7, "298 K": 21.2, "600 K": 23.6, "1000 K": 24.4}, "isochoric_specific_heat_at_298_K_J_per_g_K": 0.438, "mean_on_site_force_constant_N_per_m": {"Sr": 121, "La": 195, "O": 175}, "rms_displacement_along_one_axis_at_298_K_Å": {"Sr": 0.089, "La": 0.08, "O": 0.117}, "rms_displacement_along_one_axis_at_0_K_Å": {"Sr": 0.041, "La": 0.034, "O": 0.068}, "rms_displacement_by_axis_at_298_K_Å": {"Sr": {"a": 0.087, "b": 0.091, "c": 0.091}, "La": {"a": 0.076, "b": 0.079, "c": 0.086}, "O": {"a": 0.111, "b": 0.129, "c": 0.109}}}, "structure": {"cell": {"a": 6.924, "b": 4.14, "c": 7.007, "beta": 97.97}, "sites": [["Sr", "2a", 0, 0, 0], ["La", "2a", 0.3975, 0, 0.418], ["O", "2a", 0.0513, 0, 0.3739], ["O", "2a", 0.3538, 0, 0.0932], ["O", "2a", 0.6332, 0, 0.7701], ["O", "2a", 0.7708, 0, 0.654]], "relaxed_in": "r²SCAN", "starting_structure": "a calculated one from the Alexandria database"}, "ground_state": {"method": "r²SCAN", "program": "dft", "energy_above_hull_meV_per_atom": 90, "magnetic_order": "ferromagnetic", "kind_of_order_is_decided_in_this_method": false}, "notes_on_the_results": {"notes": ["For the interpolation, each force constant is shared among its pair's periodic images, with weights that fall as the seventh power of their distance, and the shares are then adjusted to meet Born and Huang's conditions of rotational invariance and zero stress. That leaves the modes at the superlattice's own wavevectors as they were calculated.", "Calculated apart, the lowest mode is 29 cm⁻¹ at q = (1/8, 1/8, 1/8), where the interpolation gives 29.", "With so small a gap the electrons are smeared by 0.15 eV, as a metal's are, which can put some of them across it.", "The band gap in r²SCAN is too small for Born charges, so the LO–TO splitting is left out near Γ, and the top of each band of modes may be too low. So may the highest frequency, and any gap between the bands may be too wide or not be real.", "The zone's boundary is listed only where a wave doubles the cell. The softest mode there has 56% of its kinetic energy on La, 30% on Sr and 13% on O, and moves the atoms mostly along b.", "The forces are those of its calculated ferromagnetic order at 0 K.", "The dispersion's lines are in the reciprocal axes of the conventional cell, and run from Γ up to the wave that doubles the primitive cell. A point with * is interpolated, which is least sure for the lowest branches, and can make a real mode imaginary, or an imaginary one real. On a superlattice under 10 Å across, a low mode with * can be off by half or more, as one was in our test of HfVGe. Without the LO–TO splitting, its longitudinal modes may be too low at ζ = 0, and any interpolated point is less sure.", "The remaining notes are on the crystal's structure and ground state.", "The magnetic order is undecided, since the lowest states are too close to rank with confidence.", "The gap depends on the order: in r²SCAN and on the same k-points, another state, with opposed spins and no net moment, has a gap that is 0.13 eV wider."]}, "run_times": {"this_property": ["r²SCAN single point, 116 runs (spin-polarised): from 19 s (6 atoms, 864 k-points) to 4.9 min (48 atoms, 110 k-points) on 16 vCPUs (AMD EPYC), summing to 2.5 h.", "phonopy, phonon spectrum and thermal properties from given force constants (6 atoms): 2 s on 4 vCPUs (Intel Xeon).", "phonopy, phonon spectrum and thermal properties from given force constants (6 atoms): 1 s on 1 vCPU (Intel Xeon).", "phonopy, phonon density of states from given force constants (6 atoms): 1 s on 1 vCPU (Intel Xeon).", "phonopy, phonon dispersion from given force constants (6 atoms): 1 s on 1 vCPU (Intel Xeon).", "Together these used 40 vCPU-hours."]}}